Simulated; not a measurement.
{"formula": "Sr2SnS3F2", "space_group": "Pnma", "property": "relaxed structure and ground state", "method": {"name": "optB88-vdW", "program": "VASP 6.6.1", "in_general": "The crystal is relaxed with density functional theory in VASP, a plane-wave PAW code, using optB88-vdW, a nonlocal van der Waals functional, with spin. DFT starts from a learned potential's guess (PET-MAD or PET-OMat) where that lies near the starting structure, and from the starting structure too where the guess goes far. A few collinear magnetic orders are tried wherever a moment survives, and the relaxation keeps the starting symmetry unless such an order lowers it. All this is at 0 K, for perfectly ordered crystals, without zero-point energy, spin–orbit coupling or a Hubbard U. VASP gives the energies, forces and stresses, and our own optimiser moves the atoms and the cell, with the stress corrected for the finite cutoff."}, "structure": {"cell": {"a": 5.959, "b": 19.004, "c": 5.944}, "sites": [["Sr", "8d", 0.2467, 0.0737, -0.0027], ["Sn", "4c", 0.3432, 0.25, 0.5688], ["S", "4c", 0.2562, 0.25, -0.0183], ["S", "8d", 0.2573, 0.6315, -0.0126], ["F", "8d", 0.0008, 0.4997, 0.2526]], "relaxed_in": "optB88-vdW", "starting_structure": "a measured one from the Crystallography Open Database", "before_relaxation": {"space_group": "Pnma", "cell": {"a": 5.936, "b": 18.842, "c": 5.949}, "sites": [["Sr", "8d", 0.247, 0.0736, 0.002], ["Sn", "4c", 0.335, 0.25, 0.553], ["S", "4c", 0.245, 0.25, 0.001], ["S", "8d", 0.246, 0.6338, 0.006], ["F", "8d", 0.027, 0.503, 0.232]]}}, "values": {"volume_Å3_per_atom": 21.04, "density_g_per_cm3": 4.22, "formation_energy_eV_per_atom": -2.372, "band_gap_eV": 1.89, "least_direct_gap_eV": 1.89, "magnetic_order": "none"}, "measured": ["Measured at an unlisted temperature: a = 5.936 Å, b = 18.842 Å and c = 5.949 Å (Inorganic Chemistry 45, 917, 2006; COD 4343867). The relaxed volume is 1.2% larger. In the measured cell, the relaxed fractional coordinates put every atom within 0.21 Å of its measured place."], "notes_on_the_results": {"notes": ["Relaxed Sr₂SnS₃F₂: space group Pnma, 32 atoms in the primitive cell, 21.04 Å³ per atom, 4.22 g/cm³", "Neighbours: Sr has 4 F (2 at 2.52, 1 at 2.53 and 1 at 2.54 Å) and 5 S at 3.11 to 3.35 Å [1 more S at 3.90 Å]. Sn has 4 S (2 at 2.38, 1 at 2.48 and 1 at 2.51 Å) [SnS₄, with angles of 98, 103, 109 and 142°]. S1 has 2 Sn at 2.48 and 2.51 Å (95° apart) and 2 Sr at 3.35 Å. S2 has 1 Sn at 2.38 Å and 4 Sr at 3.11 to 3.22 Å. F has 4 Sr (2 at 2.52, 1 at 2.53 and 1 at 2.54 Å). The shortest Sn–Sn distance is 3.68 Å.", "DFT ends in this structure both from the starting structure and from a learned potential's guess.", "Formation energy: −2.372 eV per atom, from fcc Sr (space group Fm-3m), grey Sn (space group Fd-3m), orthorhombic S₈ (space group Fddd) and F₂ molecules.", "Magnetism: no moments survive from a start with parallel spins.", "Band gap (optB88-vdW): 1.89 eV, direct, at Γ."]}, "run_times": {"this_calculation": ["The learned potential PET-MAD, first guess at the structure, which DFT may not use (32 atoms): 13 s on 4 vCPUs (Intel Xeon).", "VASP, optB88-vdW single point, 3 runs (32 atoms): from 4.8 min to 8.0 min (both of those: 9 k-points, spin-polarised, light settings) on 32 vCPUs, summing to 20 min.", "The learned potential PET-OMat, finite-difference Hessian to precondition DFT's relaxation, 2 runs (32 atoms): 11 to 12 s each on 4 vCPUs.", "VASP, optB88-vdW relaxation, 2 runs (32 atoms, 9 k-points): 7.8 min (4 steps) and 15 min (10 steps) on 32 vCPUs (AMD EPYC).", "VASP, optB88-vdW single point with band energies (32 atoms, 16 k-points, bands at 52 k-points): 16 min on 32 vCPUs (AMD EPYC).", "Together these used 32 vCPU-hours."]}}